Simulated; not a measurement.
{"formula": "C13H9CdNO4", "space_group": "C2/c", "property": "band gap", "method": {"name": "HSE06, without phonons or spin–orbit coupling, but for the values that name the coupling", "program": "dft"}, "notes": ["Coordinates of k are in the reciprocal axes of the conventional cell."], "caution": "The crystal's structure or ground state is in some doubt; see the notes after the results.", "structure": {"cell": {"a": 16.507, "b": 10.045, "c": 7.726, "beta": 108.61}, "sites": [["N", "4e", 0, 0.2083, 0.25], ["H", "4e", 0, 0.5928, 0.25], ["H", "8f", 0.0896, 0.2171, 0.1151], ["H", "8f", 0.0954, 0.4641, 0.1147], ["H", "8f", 0.189, 0.3706, 0.7092], ["H", "8f", 0.2063, 0.0168, 0.4168], ["Cd", "4e", 0, 0.9804, 0.25], ["C", "4e", 0, 0.4847, 0.25], ["C", "8f", 0.0504, 0.2761, 0.1752], ["C", "8f", 0.0531, 0.4139, 0.1754], ["C", "8f", 0.1239, 0.125, 0.631], ["C", "8f", 0.1911, 0.1882, 0.5679], ["C", "8f", 0.2159, 0.3193, 0.6169], ["C", "8f", 0.2259, 0.1188, 0.4519], ["O", "8f", 0.0943, 0.012, 0.565], ["O", "8f", 0.0973, 0.1841, 0.746]], "relaxed_in": "r²SCAN+rVV10", "starting_structure": "a measured one from the Crystallography Open Database"}, "values": {"band_gap_eV": 4.62, "gap_type": "direct", "valence_top_at": "zone-boundary point k = (1, 0, 0)", "conduction_bottom_at": "zone-boundary point k = (1, 0, 0)", "least_direct_gap_eV": 4.62, "band_gap_with_spin_orbit_eV": 4.62}, "ground_state": {"method": "r²SCAN+rVV10", "program": "dft", "energy_above_hull_meV_per_atom": 181, "band_gap_eV": 3.55, "magnetic_order": "none"}, "notes_on_the_results": {"notes": ["Spin–orbit coupling doesn't change the gap in r²SCAN on this structure, and so is taken not to change HSE06's.", "The remaining notes are on the crystal's structure and ground state.", "Its volume ends 6% smaller than in the measured structure from which it began."], "on_the_method": {"known_error": "In our tests on crystals other than halides to which it gave 4 to 6 eV, HSE06 missed 14 measured band gaps by 0.4 eV on average, nearly always too narrow, and 28 edges of absorption by as much, either way."}}, "run_times": {"this_property": ["HSE06 single point with band energies (56 atoms, 8 k-points, bands at 3 k-points): 39 s on 16 vCPUs (AMD EPYC).", "r²SCAN single point, 2 runs (56 atoms): 15 s (24 k-points) and 18 s (72 k-points) on 16 vCPUs (AMD EPYC).", "r²SCAN single point with band energies, 2 runs (56 atoms, 24 k-points): 17 s (bands at 22 k-points) and 28 s (bands at 68 k-points) on 16 vCPUs (AMD EPYC).", "r²SCAN+SOC single point with band energies (56 atoms, 24 k-points, with a search for the band edges over many further k-points): 36 s on 16 vCPUs (AMD EPYC).", "Together these used 41 vCPU-minutes.", "Of these, the runs added for a study of the band edges with spin–orbit coupling (methods run: r²SCAN, r²SCAN+SOC) used 30 vCPU-minutes.", "A calculation may also rest on runs that weren't added for it."]}}